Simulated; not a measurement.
{"formula": "La4CrOS6", "space_group": "Cm", "property": "infrared spectrum", "method": {"name": "r²SCAN, from the harmonic vibrations at Γ and the Born charges, with those charges from Berry phases, and with the electronic permittivity in HSE06", "program": "dft", "known_error": "In our tests of r²SCAN on 200 measured infrared and Raman lines of 41 crystals, half of the frequencies were within 1.6% and nine in ten within 7%, soft ones worst, but no intensity was compared with a measurement; none of those tests was on a magnet."}, "notes": ["In our tests HSE06's electronic permittivity was 5% below the measured one in MnO, and 7 to 25% below PBEsol+U's in four oxides.", "By symmetry, the optical modes are 40A′ + 29A″, seen in both Raman and infrared spectra.", "Only a few kinds of bond are examined in naming a mode's motion, so it may also stretch others.", "The lines are at their harmonic, transverse frequencies, and a negative one is imaginary. Stability away from Γ wasn't calculated. Intensities are areas, averaged over directions and for a mole of the formula as it's written. A relative one has the largest as 100. Brackets give the direction of the field that is absorbed. Only the main shares of the kinetic energy are given.", "The remaining notes are on the crystal's structure and ground state.", "r²SCAN can choose the wrong magnetic order, or give one to a crystal that really has none.", "r²SCAN puts the magnetic metals Cr, Fe and Co too low in energy beside many of their compounds, so this crystal's energy above the hull may be too high."], "caution": "Some of these results are doubtful; see the notes after them.", "values": {"infrared_active_lines": 69, "strongest_line_cm-1": null, "as_calculated_for_the_unstable_structure": {"strongest_line_cm-1": 193, "its_intensity_km_per_mol": 868, "total_intensity_km_per_mol": 7731, "highest_polar_longitudinal_frequency_cm-1": 406, "lines": [{"frequency_cm-1": -73, "symmetry": "A″ (∥ b)", "relative_intensity": 0, "raman_active": true, "kinetic_energy": "S 75%, La 19%"}, {"frequency_cm-1": 27, "symmetry": "A′ (⊥ b)", "relative_intensity": 0, "raman_active": true, "kinetic_energy": "La 84%, S 16%"}, {"frequency_cm-1": 31, "symmetry": "A″ (∥ b)", "relative_intensity": 0, "raman_active": true, "kinetic_energy": "La 78%, S 20%"}, {"frequency_cm-1": 56, "symmetry": "A″ (∥ b)", "relative_intensity": 2, "raman_active": true, "kinetic_energy": "La 86%"}, {"frequency_cm-1": 63, "symmetry": "A″ (∥ b)", "relative_intensity": 7, "raman_active": true, "kinetic_energy": "La 78%, S 18%"}, {"frequency_cm-1": 65, "symmetry": "A′ (⊥ b)", "relative_intensity": 7, "raman_active": true, "kinetic_energy": "La 74%, S 20%"}, {"frequency_cm-1": 71, "symmetry": "A″ (∥ b)", "relative_intensity": 0, "raman_active": true, "kinetic_energy": "La 95%"}, {"frequency_cm-1": 73, "symmetry": "A′ (⊥ b)", "relative_intensity": 0, "raman_active": true, "kinetic_energy": "La 91%"}, {"frequency_cm-1": 82, "symmetry": "A′ (⊥ b)", "relative_intensity": 0, "raman_active": true, "kinetic_energy": "La 67%, Cr 24%"}, {"frequency_cm-1": 84, "symmetry": "A″ (∥ b)", "relative_intensity": 0, "raman_active": true, "kinetic_energy": "La 83%"}, {"frequency_cm-1": 87, "symmetry": "A′ (⊥ b)", "relative_intensity": 0, "raman_active": true, "kinetic_energy": "La 71%"}, {"frequency_cm-1": 91, "symmetry": "A″ (∥ b)", "relative_intensity": 0, "raman_active": true, "kinetic_energy": "La 94%"}, {"frequency_cm-1": 92, "symmetry": "A′ (⊥ b)", "relative_intensity": 2, "raman_active": true, "kinetic_energy": "La 73%, Cr 16%"}, {"frequency_cm-1": 95, "symmetry": "A′ (⊥ b)", "relative_intensity": 0, "raman_active": true, "kinetic_energy": "La 67%, Cr 24%"}, {"frequency_cm-1": 97, "symmetry": "A″ (∥ b)", "relative_intensity": 0, "raman_active": true, "kinetic_energy": "La 89%"}, {"frequency_cm-1": 108, "symmetry": "A′ (⊥ b)", "relative_intensity": 9, "raman_active": true, "kinetic_energy": "La 57%, Cr 22%, S 20%"}, {"frequency_cm-1": 111, "symmetry": "A″ (∥ b)", "relative_intensity": 9, "raman_active": true, "kinetic_energy": "La 67%, S 18%, Cr 16%"}, {"frequency_cm-1": 114, "symmetry": "A′ (⊥ b)", "relative_intensity": 1, "raman_active": true, "kinetic_energy": "La 49%, Cr 35%, S 15%"}, {"frequency_cm-1": 127, "symmetry": "A″ (∥ b)", "relative_intensity": 4, "raman_active": true, "kinetic_energy": "La 58%, S 26%"}, {"frequency_cm-1": 132, "symmetry": "A′ (⊥ b)", "relative_intensity": 4, "raman_active": true, "kinetic_energy": "La 59%, Cr 22%, S 18%"}, {"frequency_cm-1": 134, "symmetry": "A″ (∥ b)", "relative_intensity": 7, "raman_active": true, "kinetic_energy": "La 55%, S 29%, Cr 16%"}, {"frequency_cm-1": 141, "symmetry": "A′ (⊥ b)", "relative_intensity": 11, "raman_active": true, "kinetic_energy": "S 35%, Cr 33%, La 32%"}, {"frequency_cm-1": 146, "symmetry": "A′ (⊥ b)", "relative_intensity": 4, "raman_active": true, "kinetic_energy": "La 67%, S 20%"}, {"frequency_cm-1": 150, "symmetry": "A′ (⊥ b)", "relative_intensity": 9, "raman_active": true, "kinetic_energy": "La 61%, Cr 19%, S 18%"}, {"frequency_cm-1": 156, "symmetry": "A″ (∥ b)", "relative_intensity": 3, "raman_active": true, "kinetic_energy": "Cr 49%, La 28%, S 23%"}, {"frequency_cm-1": 160, "symmetry": "A′ (⊥ b)", "relative_intensity": 84, "raman_active": true, "kinetic_energy": "S 64%, Cr 22%", "motion": "stretches Cr–S"}, {"frequency_cm-1": 162, "symmetry": "A′ (⊥ b)", "relative_intensity": 0, "raman_active": true, "kinetic_energy": "La 89%"}, {"frequency_cm-1": 173, "symmetry": "A″ (∥ b)", "relative_intensity": 8, "raman_active": true, "kinetic_energy": "S 84%"}, {"frequency_cm-1": 174, "symmetry": "A″ (∥ b)", "relative_intensity": 4, "raman_active": true, "kinetic_energy": "S 93%"}, {"frequency_cm-1": 176, "symmetry": "A′ (⊥ b)", "relative_intensity": 24, "raman_active": true, "kinetic_energy": "La 56%, S 40%"}, {"frequency_cm-1": 180, "symmetry": "A″ (∥ b)", "relative_intensity": 4, "raman_active": true, "kinetic_energy": "S 92%"}, {"frequency_cm-1": 180, "symmetry": "A′ (⊥ b)", "relative_intensity": 52, "raman_active": true, "kinetic_energy": "S 82%"}, {"frequency_cm-1": 182, "symmetry": "A″ (∥ b)", "relative_intensity": 0, "raman_active": true, "kinetic_energy": "S 97%"}, {"frequency_cm-1": 184, "symmetry": "A″ (∥ b)", "relative_intensity": 49, "raman_active": true, "kinetic_energy": "S 85%"}, {"frequency_cm-1": 186, "symmetry": "A′ (⊥ b)", "relative_intensity": 22, "raman_active": true, "kinetic_energy": "S 79%"}, {"frequency_cm-1": 189, "symmetry": "A′ (⊥ b)", "relative_intensity": 31, "raman_active": true, "kinetic_energy": "S 75%, La 20%"}, {"frequency_cm-1": 191, "symmetry": "A′ (⊥ b)", "relative_intensity": 16, "raman_active": true, "kinetic_energy": "S 73%, La 17%"}, {"frequency_cm-1": 193, "symmetry": "A″ (∥ b)", "relative_intensity": 100, "raman_active": true, "kinetic_energy": "S 84%"}, {"frequency_cm-1": 193, "symmetry": "A′ (⊥ b)", "relative_intensity": 94, "raman_active": true, "kinetic_energy": "S 73%, La 23%"}, {"frequency_cm-1": 199, "symmetry": "A′ (⊥ b)", "relative_intensity": 4, "raman_active": true, "kinetic_energy": "S 82%", "motion": "stretches Cr–S"}, {"frequency_cm-1": 201, "symmetry": "A″ (∥ b)", "relative_intensity": 0, "raman_active": true, "kinetic_energy": "S 76%, Cr 18%"}, {"frequency_cm-1": 202, "symmetry": "A′ (⊥ b)", "relative_intensity": 29, "raman_active": true, "kinetic_energy": "La 69%, S 30%"}, {"frequency_cm-1": 216, "symmetry": "A′ (⊥ b)", "relative_intensity": 15, "raman_active": true, "kinetic_energy": "S 77%"}, {"frequency_cm-1": 218, "symmetry": "A′ (⊥ b)", "relative_intensity": 5, "raman_active": true, "kinetic_energy": "S 84%"}, {"frequency_cm-1": 221, "symmetry": "A″ (∥ b)", "relative_intensity": 0, "raman_active": true, "kinetic_energy": "S 71%, La 23%"}, {"frequency_cm-1": 222, "symmetry": "A″ (∥ b)", "relative_intensity": 3, "raman_active": true, "kinetic_energy": "S 93%"}, {"frequency_cm-1": 225, "symmetry": "A′ (⊥ b)", "relative_intensity": 1, "raman_active": true, "kinetic_energy": "S 83%"}, {"frequency_cm-1": 228, "symmetry": "A′ (⊥ b)", "relative_intensity": 0, "raman_active": true, "kinetic_energy": "S 90%"}, {"frequency_cm-1": 232, "symmetry": "A′ (⊥ b)", "relative_intensity": 2, "raman_active": true, "kinetic_energy": "S 90%"}, {"frequency_cm-1": 244, "symmetry": "A″ (∥ b)", "relative_intensity": 1, "raman_active": true, "kinetic_energy": "S 88%"}, {"frequency_cm-1": 244, "symmetry": "A′ (⊥ b)", "relative_intensity": 4, "raman_active": true, "kinetic_energy": "S 87%"}, {"frequency_cm-1": 247, "symmetry": "A″ (∥ b)", "relative_intensity": 4, "raman_active": true, "kinetic_energy": "S 94%"}, {"frequency_cm-1": 251, "symmetry": "A′ (⊥ b)", "relative_intensity": 5, "raman_active": true, "kinetic_energy": "S 86%"}, {"frequency_cm-1": 257, "symmetry": "A″ (∥ b)", "relative_intensity": 3, "raman_active": true, "kinetic_energy": "S 82%", "motion": "stretches Cr–S"}, {"frequency_cm-1": 260, "symmetry": "A′ (⊥ b)", "relative_intensity": 12, "raman_active": true, "kinetic_energy": "S 78%, Cr 16%", "motion": "stretches Cr–S"}, {"frequency_cm-1": 261, "symmetry": "A″ (∥ b)", "relative_intensity": 3, "raman_active": true, "kinetic_energy": "S 85%"}, {"frequency_cm-1": 271, "symmetry": "A′ (⊥ b)", "relative_intensity": 0, "raman_active": true, "kinetic_energy": "S 90%"}, {"frequency_cm-1": 271, "symmetry": "A″ (∥ b)", "relative_intensity": 0, "raman_active": true, "kinetic_energy": "S 89%"}, {"frequency_cm-1": 272, "symmetry": "A′ (⊥ b)", "relative_intensity": 0, "raman_active": true, "kinetic_energy": "S 85%", "motion": "stretches Cr–S"}, {"frequency_cm-1": 275, "symmetry": "A′ (⊥ b)", "relative_intensity": 0, "raman_active": true, "kinetic_energy": "S 86%"}, {"frequency_cm-1": 279, "symmetry": "A″ (∥ b)", "relative_intensity": 27, "raman_active": true, "kinetic_energy": "S 88%"}, {"frequency_cm-1": 282, "symmetry": "A′ (⊥ b)", "relative_intensity": 34, "raman_active": true, "kinetic_energy": "S 81%"}, {"frequency_cm-1": 287, "symmetry": "A′ (⊥ b)", "relative_intensity": 5, "raman_active": true, "kinetic_energy": "S 72%", "motion": "stretches Cr–S"}, {"frequency_cm-1": 358, "symmetry": "A′ (⊥ b)", "relative_intensity": 48, "raman_active": true, "kinetic_energy": "O 90%", "motion": "stretches La–O"}, {"frequency_cm-1": 363, "symmetry": "A′ (⊥ b)", "relative_intensity": 28, "raman_active": true, "kinetic_energy": "O 83%, S 15%", "motion": "stretches La–O"}, {"frequency_cm-1": 368, "symmetry": "A′ (⊥ b)", "relative_intensity": 17, "raman_active": true, "kinetic_energy": "O 83%", "motion": "stretches La–O"}, {"frequency_cm-1": 372, "symmetry": "A″ (∥ b)", "relative_intensity": 44, "raman_active": true, "kinetic_energy": "O 83%, S 15%", "motion": "stretches La–O"}, {"frequency_cm-1": 375, "symmetry": "A′ (⊥ b)", "relative_intensity": 17, "raman_active": true, "kinetic_energy": "O 84%", "motion": "stretches La–O"}, {"frequency_cm-1": 377, "symmetry": "A″ (∥ b)", "relative_intensity": 4, "raman_active": true, "kinetic_energy": "O 84%", "motion": "stretches La–O"}]}}, "structure": {"cell": {"a": 16.505, "b": 9.488, "c": 6.832, "beta": 92.08}, "sites": [["La", "2a", 0, 0, 0], ["La", "2a", 0.1329, 0, 0.4745], ["La", "2a", 0.472, 0, 0.9757], ["La", "2a", 0.6052, 0, 0.5129], ["La", "4b", 0.2062, 0.2025, 0.0105], ["La", "4b", 0.4031, 0.2068, 0.5052], ["Cr", "2a", 0.7992, 0, 0.6716], ["Cr", "2a", 0.8016, 0, 0.1741], ["O", "2a", 0.1379, 0, 0.1301], ["O", "2a", 0.4704, 0, 0.6307], ["S", "2a", 0.2708, 0, 0.7295], ["S", "2a", 0.3356, 0, 0.2245], ["S", "2a", 0.6804, 0, 0.9321], ["S", "2a", 0.9247, 0, 0.3815], ["S", "4b", 0.0382, 0.2934, 0.2317], ["S", "4b", 0.0675, 0.2056, 0.729], ["S", "4b", 0.2436, 0.3217, 0.4196], ["S", "4b", 0.3615, 0.3225, 0.8951]], "relaxed_in": "r²SCAN", "starting_structure": "a guess, made by putting other elements into a known structure and scaling its cell"}, "ground_state": {"method": "r²SCAN", "program": "dft", "energy_above_hull_meV_per_atom": 31, "magnetic_order": "ferrimagnetic"}, "notes_on_the_results": {"notes": ["The second strongest line, at 193 cm⁻¹, is 94% as strong as the strongest, so a small error could make them change places. No line or strength counts as a value, since the structure is unstable.", "The Born charges, as means over directions and each element's atoms, are 4.35 for La, 1.71 for Cr, −3.43 for O and −2.61 for S. A line's dipole needn't follow from the mean Born charges, since their principal values run from 1.05 to 2.78 for Cr and from −2.97 to −2.00 for S.", "An imaginary frequency means that in r²SCAN the crystal would distort along that vibration. Moving the atoms along the vibration at 73i cm⁻¹ would lower the space group to P1.", "The remaining notes are on the crystal's structure and ground state.", "The crystal's relaxation began in space group P6_3mc with 24 atoms in the primitive cell, and didn't keep that symmetry.", "Its opposed Cr moments are equal, as in an antiferromagnet, and it counts as ferrimagnetic only because no symmetry relates their sites.", "Against the structure on which the magnetic orders were first compared, the lowest one's relaxation strains the crystal by up to 2.1% and shifts atoms by up to 0.18 Å.", "Without a U, the gap in r²SCAN of a compound with moments on an open d shell can be several times too narrow."]}, "run_times": {"this_property": ["r²SCAN finite-difference Γ-point phonons with their ground state (24 atoms, 80 k-points, spin-polarised): 1.9 h on 16 vCPUs (Intel Xeon).", "r²SCAN single point with Berry-phase polarisation, 85 runs (24 atoms, 96 k-points, spin-polarised): 35 s to 3.2 min each on 16 vCPUs, summing to 2.2 h.", "HSE06 single point (24 atoms, 18 k-points, spin-polarised): 1.7 min on 16 vCPUs (Intel Xeon).", "HSE06 DFPT permittivity and Born charges with their ground state (24 atoms, 18 k-points, further k-points of its own for the field's response, spin-polarised): 15 min on 32 vCPUs (Intel Xeon).", "Together these used 75 vCPU-hours."]}}